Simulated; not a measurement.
{"formula": "SrIr3Si2", "space_group": "P6/mmm", "property": "Bader charges", "method": {"name": "r²SCAN, with Bader's analysis of the density", "program": "our DFT code", "known_error": "In our tests on over 100 crystals, our DFT code's and VASP's mean charges of an element differed by 0.01 e in the median, and by about 0.3 e at most, in perchlorates, where our DFT code's match a calculation with all the electrons."}, "notes": ["A Bader charge is not an oxidation state: in a salt it's usually smaller, and in an alloy it also counts how the atoms share the space.", "Our own script averages the atoms' charges, and gives any maximum of the density on a bond between two like atoms of a non-metal or metalloid to those atoms.", "Electrons between the atoms, as in an electride, count as an atom's unless the density has a maximum there.", "The values leave out spin–orbit coupling."], "structure": {"cell": {"a": 5.685, "c": 3.601}, "sites": [["Sr", "1a", 0, 0, 0], ["Ir", "3g", 0.5, 0, 0.5], ["Si", "2c", "1/3", "2/3", 0]], "relaxed_in": "r²SCAN", "starting_structure": "a calculated one from the Open Quantum Materials Database"}, "values": {"mean_charges_e": {"Sr": 1.43, "Ir": -1.17, "Si": 1.04}, "mean_basin_volumes_Å3": {"Sr": 16.6, "Ir": 21.3, "Si": 10.1}}, "ground_state": {"method": "r²SCAN", "program": "our DFT code", "energy_above_hull_meV_per_atom": 21, "magnetic_order": "none"}, "notes_on_the_results": {"notes": ["The remaining notes are on the crystal's structure and ground state.", "The crystal lies 21 meV per atom above another structure of this formula, one built by analogy with a form of PrIr₃Si₂, in space group Imma."]}, "run_times": {"this_property": ["Our DFT code, r²SCAN single point with Bader charges (6 atoms, 1,134 k-points): 45 s on 4 vCPUs (Intel Xeon)."]}}